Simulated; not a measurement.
{"material": "amorphous Sm₀.₇B₀.₃O₁.₅ on Si", "family": "amorphous insulators on silicon, germanium and other cubic channels", "design": {"channel": "Si", "host": "Sm", "guest": "B", "share": 0.3, "nitrogen": 0}, "what": "one periodic stack of amorphous Sm₀.₇B₀.₃O₁.₅ and Si(001), with two interfaces", "formula": "Sm32B14O85Si88", "method": "A stack is periodic, with two abrupt interfaces on Si(001), and has no native oxide, interlayer, hydrogen or fixed charge. The insulator has just enough extra anions to take the electrons of the faces' cut bonds. The insulator was melted and quenched between the faces by the learned potential PET-MAD, with every mass set to 25 u, under restraints that keep the channel whole, its back bonds free of anions, the anions apart and the film unpolarised. Then r²SCAN relaxed it for up to about eight steps at one k-point, with the channel's inner planes held, and lined up the two sides by the potentials at their atoms. The insulator's edges are medians over 6 cells of the glass alone, which PET-MAD quenched and r²SCAN relaxed. They are from PBE0 with 1/ε∞ of exact exchange, in one snapshot of PET-MAD's zero-point and 300 K vibrations. The channel's edges are HSE06's at r²SCAN's lattice, with the valence edge raised as spin–orbit coupling raises r²SCAN's. The code is our DFT code, but for the channel's lattice and spin–orbit shift and the glass's ε∞, which are VASP's.", "check_against_measurements": {"summary": "This method failed its check, against internal photoemission from one group on 12 channels and photoemission from seven groups on silicon. Between channels, a change in the insulator's conduction edge over the channel's valence edge was 0.68 eV off (root mean square), where 0.5 was allowed and predicting no change gives 0.70. A change of insulator was 0.69 eV off for electrons, against 0.64, and 0.87 for holes, against 0.92. Without silica, both were about twice as far off as predicting no change. Against internal photoemission, the conduction edges of insulators other than silica lay 0.5 eV too low on silicon, on average, and 0.5 eV too high on germanium. Barriers for holes were 0.7 eV too high on average, and Al₂O₃'s and HfO₂'s on silicon 0.9 to 2.3 eV too high. Nine of the alloy channels weren't compared, SiGe among them. The channel's gap, which the barrier for electrons subtracts, is unchecked, as are the density, the permittivity and the bonds.", "properties": {}}, "known_limit": "Where our DFT code holds a lanthanide's 4f shell in the core, it uses pslibrary's PAW files with an added f projector. That projector was set by agreement with VASP, so a repeat in VASP isn't wholly independent.", "caveats": ["The potential feels no long-range field, and it sets where the ions near the interface end up, and so the interface's dipole. Melting eight pairs again in r²SCAN moved their mean barriers by up to 0.7 eV, and the standard errors leave that out.", "A stack has a gap if r²SCAN gives it over 0.3 eV at its one k-point. The others are averaged in, and the mean is unsound if they are the majority.", "The learned potential treated Sm as Y. DFT has Sm with its 4f shell in the core, so the edges leave out any 4f levels.", "By our own rule, a cell is partly crystallised if its cations' strongest Bragg peak is over half a perfect crystal's. Glassy ones have 0.15 to 0.4 of it, and some lie between.", "The hybrid's gaps of these glasses can miss those of real films by about 2 eV either way. Silica's is 9.9 eV against a measured 8.9 (Afanas'ev and Stesmans, 2000)."], "this_stack": {"electron_barrier_ev": 1.834, "hole_barrier_ev": 3.169, "r2scan_gap_at_one_k_point_ev": 1.056}, "mean_of_all_stacks": {"electron_barrier_ev": 2.114, "hole_barrier_ev": 2.889, "percent_with_a_gap": 100.0}, "partly_crystallised": false, "strongest_bragg_peak_of_the_cations": 0.188, "mean_atom_of_the_channel_faces": {"bonds_to_insulator_anions": 2.0, "bonds_to_insulator_cations": 0.0, "bonds_along_the_face": 0.0, "share_with_under_four_bonds": 0.0}, "largest_force_left_ev_angstrom": 0.035, "quench_ps": 13.8, "structure_from_learned_potential": {"lattice_angstrom": [[10.88, 0.0, 0.0], [0.0, 10.88, 0.0], [0.0, 0.0, 30.244]], "sites_fractional": [["Si", 0.0114, 0.0179, 0.4488], ["Si", 0.2112, 0.2333, 0.4491], ["Si", 0.0205, 0.5268, 0.452], ["Si", 0.2467, 0.7224, 0.4514], ["Si", 0.5038, 0.0317, 0.4594], ["Si", 0.7299, 0.2235, 0.453], ["Si", 0.5171, 0.5149, 0.4529], ["Si", 0.7165, 0.7317, 0.4556], ["Si", 0.1131, 0.3777, 0.4047], ["Si", 0.3673, 0.128, 0.4083], ["Si", 0.1326, 0.8736, 0.4094], ["Si", 0.3784, 0.6175, 0.4038], ["Si", 0.6264, 0.3719, 0.4084], ["Si", 0.8678, 0.1205, 0.4039], ["Si", 0.6114, 0.8794, 0.4114], ["Si", 0.8684, 0.6313, 0.4097], ["Si", 0.9936, 0.2485, 0.3597], ["Si", 0.2507, 0.9992, 0.3614], ["Si", 0.9995, 0.7521, 0.3628], ["Si", 0.2482, 0.4959, 0.3599], ["Si", 0.4969, 0.2513, 0.362], ["Si", 0.7423, 0.9925, 0.3613], ["Si", 0.4994, 0.752, 0.3612], ["Si", 0.7514, 0.4994, 0.3623], ["Si", 0.125, 0.125, 0.3148], ["Si", 0.375, 0.375, 0.3148], ["Si", 0.125, 0.625, 0.3148], ["Si", 0.375, 0.875, 0.3148], ["Si", 0.625, 0.125, 0.3148], ["Si", 0.875, 0.375, 0.3148], ["Si", 0.625, 0.625, 0.3148], ["Si", 0.875, 0.875, 0.3148], ["Si", 0.0, 0.0, 0.2698], ["Si", 0.25, 0.25, 0.2698], ["Si", 0.0, 0.5, 0.2698], ["Si", 0.25, 0.75, 0.2698], ["Si", 0.5, 0.0, 0.2698], ["Si", 0.75, 0.25, 0.2698], ["Si", 0.5, 0.5, 0.2698], ["Si", 0.75, 0.75, 0.2698], ["Si", 0.125, 0.375, 0.2248], ["Si", 0.375, 0.125, 0.2248], ["Si", 0.125, 0.875, 0.2248], ["Si", 0.375, 0.625, 0.2248], ["Si", 0.625, 0.375, 0.2248], ["Si", 0.875, 0.125, 0.2248], ["Si", 0.625, 0.875, 0.2248], ["Si", 0.875, 0.625, 0.2248], ["Si", 0.0, 0.25, 0.1799], ["Si", 0.25, 0.0, 0.1799], ["Si", 0.0, 0.75, 0.1799], ["Si", 0.25, 0.5, 0.1799], ["Si", 0.5, 0.25, 0.1799], ["Si", 0.75, 0.0, 0.1799], ["Si", 0.5, 0.75, 0.1799], ["Si", 0.75, 0.5, 0.1799], ["Si", 0.125, 0.125, 0.1349], ["Si", 0.375, 0.375, 0.1349], ["Si", 0.125, 0.625, 0.1349], ["Si", 0.375, 0.875, 0.1349], ["Si", 0.625, 0.125, 0.1349], ["Si", 0.875, 0.375, 0.1349], ["Si", 0.625, 0.625, 0.1349], ["Si", 0.875, 0.875, 0.1349], ["Si", 0.005, 0.9955, 0.0904], ["Si", 0.2539, 0.2435, 0.092], ["Si", 0.0026, 0.4973, 0.0894], ["Si", 0.2532, 0.7481, 0.0869], ["Si", 0.5039, 0.9961, 0.0893], ["Si", 0.7538, 0.2476, 0.0889], ["Si", 0.4995, 0.5033, 0.0904], ["Si", 0.7553, 0.7463, 0.0908], ["Si", 0.1302, 0.3652, 0.0476], ["Si", 0.3752, 0.1196, 0.0459], ["Si", 0.1281, 0.8759, 0.0423], ["Si", 0.3833, 0.6252, 0.0406], ["Si", 0.6277, 0.3801, 0.0472], ["Si", 0.8839, 0.1193, 0.0449], ["Si", 0.6355, 0.8719, 0.0455], ["Si", 0.8799, 0.6242, 0.0443], ["Si", 0.0296, 0.2215, 0.0003], ["Si", 0.2399, 0.0156, 0.9966], ["Si", 0.9877, 0.7639, 0.998], ["Si", 0.2773, 0.464, 0.0038], ["Si", 0.4886, 0.264, 0.0062], ["Si", 0.7819, 0.9744, 0.0002], ["Si", 0.5391, 0.7313, 0.9979], ["Si", 0.737, 0.5156, 0.0002], ["O", 0.0528, 0.1708, 0.6679], ["B", 0.5833, 0.9747, 0.7704], ["Sm", 0.3404, 0.5916, 0.547], ["O", 0.9682, 0.5654, 0.8711], ["O", 0.4477, 0.6586, 0.769], ["O", 0.7184, 0.4103, 0.6074], ["O", 0.1466, 0.5274, 0.5638], ["Sm", 0.8496, 0.943, 0.8913], ["O", 0.1344, 0.6228, 0.4595], ["O", 0.4918, 0.0268, 0.7954], ["O", 0.3256, 0.6151, 0.6586], ["O", 0.833, 0.7325, 0.8855], ["O", 0.8422, 0.6324, 0.7079], ["O", 0.7735, 0.0311, 0.5752], ["O", 0.9807, 0.5043, 0.6422], ["O", 0.3486, 0.4446, 0.7278], ["Sm", 0.0796, 0.165, 0.8843], ["Sm", 0.0534, 0.1901, 0.7432], ["O", 0.6426, 0.8948, 0.8805], ["B", 0.2485, 0.2684, 0.5397], ["O", 0.1349, 0.2551, 0.5591], ["Sm", 0.2257, 0.9792, 0.6834], ["Sm", 0.4019, 0.0538, 0.575], ["O", 0.3014, 0.9529, 0.9537], ["O", 0.5762, 0.9565, 0.6], ["O", 0.1125, 0.3714, 0.8868], ["O", 0.4674, 0.4683, 0.5014], ["B", 0.3812, 0.6258, 0.8793], ["O", 0.9694, 0.2749, 0.9551], ["B", 0.6505, 0.0493, 0.5823], ["O", 0.7793, 0.9491, 0.6746], ["O", 0.2864, 0.7379, 0.5969], ["O", 0.2594, 0.8694, 0.7519], ["O", 0.8834, 0.7493, 0.6177], ["Sm", 0.7016, 0.1795, 0.827], ["B", 0.7318, 0.4689, 0.8301], ["O", 0.5634, 0.1972, 0.9675], ["O", 0.0072, 0.0211, 0.5797], ["Sm", 0.8839, 0.0841, 0.6391], ["O", 0.0111, 0.3824, 0.7759], ["O", 0.61, 0.472, 0.7259], ["O", 0.7988, 0.4511, 0.9573], ["Sm", 0.3354, 0.1806, 0.8135], ["O", 0.7293, 0.3781, 0.8607], ["O", 0.7047, 0.013, 0.7783], ["O", 0.0934, 0.7038, 0.6893], ["Sm", 0.552, 0.3518, 0.5565], ["O", 0.2056, 0.487, 0.9582], ["O", 0.0477, 0.7, 0.9548], ["Sm", 0.132, 0.5062, 0.8295], ["O", 0.011, 0.6865, 0.5443], ["O", 0.2562, 0.9105, 0.8442], ["O", 0.0648, 0.9098, 0.6422], ["O", 0.7588, 0.7788, 0.5034], ["Sm", 0.7441, 0.2536, 0.9264], ["O", 0.7364, 0.0313, 0.953], ["B", 0.4759, 0.1597, 0.6746], ["O", 0.6183, 0.6207, 0.4658], ["O", 0.2572, 0.2439, 0.7429], ["Sm", 0.5821, 0.8985, 0.6701], ["O", 0.1387, 0.6048, 0.7691], ["Sm", 0.9529, 0.1766, 0.5307], ["Sm", 0.4042, 0.8393, 0.8037], ["B", 0.8047, 0.928, 0.7856], ["O", 0.0478, 0.9745, 0.9037], ["O", 0.3187, 0.3889, 0.8269], ["O", 0.1254, 0.1254, 0.8106], ["Sm", 0.4759, 0.4633, 0.7897], ["O", 0.5202, 0.8013, 0.9517], ["O", 0.8366, 0.256, 0.7677], ["Sm", 0.1827, 0.8282, 0.9034], ["O", 0.2551, 0.6139, 0.8771], ["O", 0.4569, 0.5366, 0.8962], ["O", 0.8959, 0.2729, 0.5963], ["O", 0.1578, 0.3872, 0.6955], ["Sm", 0.0844, 0.334, 0.6262], ["O", 0.6167, 0.1313, 0.4681], ["B", 0.7953, 0.3178, 0.6211], ["Sm", 0.2786, 0.6781, 0.7268], ["Sm", 0.0807, 0.6771, 0.6166], ["O", 0.2589, 0.2957, 0.4951], ["O", 0.382, 0.0949, 0.6562], ["O", 0.0322, 0.7656, 0.8517], ["Sm", 0.7817, 0.5961, 0.6399], ["O", 0.9455, 0.9857, 0.4958], ["O", 0.9985, 0.4908, 0.505], ["B", 0.8874, 0.3651, 0.7814], ["O", 0.6119, 0.6843, 0.6717], ["B", 0.942, 0.6894, 0.8686], ["O", 0.5916, 0.1597, 0.5762], ["O", 0.5992, 0.1606, 0.8848], ["B", 0.2589, 0.3571, 0.7217], ["O", 0.4698, 0.4957, 0.5932], ["O", 0.8801, 0.8662, 0.9833], ["O", 0.4394, 0.0063, 0.5061], ["Sm", 0.8803, 0.8526, 0.5487], ["O", 0.3839, 0.3624, 0.9853], ["O", 0.1396, 0.1265, 0.9836], ["Sm", 0.9264, 0.8312, 0.6979], ["O", 0.5633, 0.0966, 0.6994], ["O", 0.3149, 0.7339, 0.4983], ["B", 0.3311, 0.7296, 0.6385], ["B", 0.0519, 0.5702, 0.5358], ["O", 0.2213, 0.0025, 0.6016], ["O", 0.3559, 0.2561, 0.5631], ["Sm", 0.6646, 0.667, 0.7449], ["Sm", 0.6249, 0.6981, 0.8932], ["O", 0.8193, 0.4641, 0.7954], ["Sm", 0.5316, 0.0097, 0.9238], ["O", 0.0994, 0.1382, 0.4678], ["O", 0.0419, 0.9858, 0.732], ["O", 0.4367, 0.7331, 0.8653], ["Sm", 0.3151, 0.3794, 0.903], ["O", 0.2941, 0.1874, 0.8834], ["O", 0.8132, 0.8213, 0.7631], ["O", 0.4938, 0.2853, 0.671], ["O", 0.5636, 0.8684, 0.7474], ["O", 0.8845, 0.9669, 0.8167], ["Sm", 0.6534, 0.2742, 0.7215], ["Sm", 0.0161, 0.534, 0.7174], ["Sm", 0.0097, 0.4825, 0.9351], ["O", 0.6507, 0.5663, 0.8258], ["O", 0.6391, 0.6219, 0.9817], ["O", 0.7968, 0.2664, 0.4983], ["O", 0.86, 0.1549, 0.8793], ["O", 0.3634, 0.827, 0.6656], ["Sm", 0.0945, 0.9189, 0.801], ["B", 0.1017, 0.9787, 0.6052], ["O", 0.5561, 0.2756, 0.7871], ["Sm", 0.4819, 0.4896, 0.6664], ["O", 0.7829, 0.2616, 0.6618]]}, "structure_after_r2scan": {"lattice_angstrom": [[10.88, 0.0, 0.0], [0.0, 10.88, 0.0], [0.0, 0.0, 30.244]], "sites_fractional": [["Si", 0.0176, 0.0188, 0.4442], ["Si", 0.219, 0.2328, 0.4444], ["Si", 0.0253, 0.5234, 0.4485], ["Si", 0.2477, 0.7226, 0.4478], ["Si", 0.5077, 0.0285, 0.4522], ["Si", 0.7275, 0.2277, 0.4507], ["Si", 0.5207, 0.5139, 0.4468], ["Si", 0.7187, 0.7315, 0.4503], ["Si", 0.1172, 0.3769, 0.4021], ["Si", 0.3707, 0.1274, 0.4042], ["Si", 0.1348, 0.8726, 0.4068], ["Si", 0.3791, 0.6181, 0.4011], ["Si", 0.6287, 0.3712, 0.4045], ["Si", 0.8704, 0.1239, 0.4032], ["Si", 0.6151, 0.8789, 0.4078], ["Si", 0.8721, 0.6293, 0.408], ["Si", 0.9947, 0.249, 0.3584], ["Si", 0.2511, 0.999, 0.3594], ["Si", 0.0007, 0.7514, 0.3615], ["Si", 0.2492, 0.4972, 0.3581], ["Si", 0.4985, 0.2512, 0.3596], ["Si", 0.7447, 0.9954, 0.3602], ["Si", 0.5005, 0.7522, 0.3594], ["Si", 0.7535, 0.5004, 0.3606], ["Si", 0.125, 0.125, 0.3148], ["Si", 0.375, 0.375, 0.3148], ["Si", 0.125, 0.625, 0.3148], ["Si", 0.375, 0.875, 0.3148], ["Si", 0.625, 0.125, 0.3148], ["Si", 0.875, 0.375, 0.3148], ["Si", 0.625, 0.625, 0.3148], ["Si", 0.875, 0.875, 0.3148], ["Si", 0.0, 0.0, 0.2698], ["Si", 0.25, 0.25, 0.2698], ["Si", 0.0, 0.5, 0.2698], ["Si", 0.25, 0.75, 0.2698], ["Si", 0.5, 0.0, 0.2698], ["Si", 0.75, 0.25, 0.2698], ["Si", 0.5, 0.5, 0.2698], ["Si", 0.75, 0.75, 0.2698], ["Si", 0.125, 0.375, 0.2248], ["Si", 0.375, 0.125, 0.2248], ["Si", 0.125, 0.875, 0.2248], ["Si", 0.375, 0.625, 0.2248], ["Si", 0.625, 0.375, 0.2248], ["Si", 0.875, 0.125, 0.2248], ["Si", 0.625, 0.875, 0.2248], ["Si", 0.875, 0.625, 0.2248], ["Si", 0.0, 0.25, 0.1799], ["Si", 0.25, 0.0, 0.1799], ["Si", 0.0, 0.75, 0.1799], ["Si", 0.25, 0.5, 0.1799], ["Si", 0.5, 0.25, 0.1799], ["Si", 0.75, 0.0, 0.1799], ["Si", 0.5, 0.75, 0.1799], ["Si", 0.75, 0.5, 0.1799], ["Si", 0.125, 0.125, 0.1349], ["Si", 0.375, 0.375, 0.1349], ["Si", 0.125, 0.625, 0.1349], ["Si", 0.375, 0.875, 0.1349], ["Si", 0.625, 0.125, 0.1349], ["Si", 0.875, 0.375, 0.1349], ["Si", 0.625, 0.625, 0.1349], ["Si", 0.875, 0.875, 0.1349], ["Si", 0.0025, 0.9972, 0.0908], ["Si", 0.2509, 0.2464, 0.0921], ["Si", 0.9992, 0.5001, 0.0893], ["Si", 0.25, 0.7515, 0.0877], ["Si", 0.5007, 0.9986, 0.0896], ["Si", 0.7519, 0.25, 0.0892], ["Si", 0.4994, 0.5039, 0.0906], ["Si", 0.7522, 0.7488, 0.0907], ["Si", 0.125, 0.3678, 0.0478], ["Si", 0.3717, 0.1224, 0.0461], ["Si", 0.1238, 0.879, 0.0423], ["Si", 0.3807, 0.6295, 0.0428], ["Si", 0.627, 0.3812, 0.0463], ["Si", 0.8794, 0.1202, 0.0459], ["Si", 0.6297, 0.8742, 0.0457], ["Si", 0.8762, 0.628, 0.0435], ["Si", 0.0224, 0.223, 0.0014], ["Si", 0.2322, 0.0225, 0.9974], ["Si", 0.9804, 0.7722, 0.9974], ["Si", 0.2725, 0.473, 0.0066], ["Si", 0.4823, 0.2687, 0.0065], ["Si", 0.7729, 0.9794, 0.0012], ["Si", 0.5293, 0.7369, 0.9983], ["Si", 0.73, 0.5231, 0.9995], ["O", 0.0826, 0.1615, 0.6648], ["B", 0.6017, 0.9786, 0.7635], ["Sm", 0.354, 0.5887, 0.5423], ["O", 0.9556, 0.5561, 0.8731], ["O", 0.4593, 0.6612, 0.7686], ["O", 0.7371, 0.403, 0.6036], ["O", 0.1555, 0.5195, 0.5596], ["Sm", 0.843, 0.9467, 0.8964], ["O", 0.1364, 0.622, 0.4562], ["O", 0.5192, 0.0319, 0.7919], ["O", 0.319, 0.6119, 0.6505], ["O", 0.8403, 0.739, 0.881], ["O", 0.8465, 0.6337, 0.7044], ["O", 0.7889, 0.0397, 0.5692], ["O", 0.9929, 0.5015, 0.6393], ["O", 0.3581, 0.4431, 0.7277], ["Sm", 0.0872, 0.1612, 0.8862], ["Sm", 0.0633, 0.1924, 0.7436], ["O", 0.6337, 0.8963, 0.8787], ["B", 0.2613, 0.2681, 0.5343], ["O", 0.1472, 0.2512, 0.5524], ["Sm", 0.2329, 0.9925, 0.6817], ["Sm", 0.411, 0.0459, 0.5681], ["O", 0.2945, 0.9618, 0.954], ["O", 0.5961, 0.945, 0.5898], ["O", 0.1174, 0.3708, 0.8916], ["O", 0.4757, 0.4641, 0.4951], ["B", 0.3917, 0.618, 0.879], ["O", 0.9543, 0.2793, 0.9583], ["B", 0.6645, 0.0462, 0.5765], ["O", 0.782, 0.9456, 0.6692], ["O", 0.3038, 0.7482, 0.5907], ["O", 0.2729, 0.8781, 0.7522], ["O", 0.8919, 0.7497, 0.6141], ["Sm", 0.711, 0.1665, 0.8257], ["B", 0.7417, 0.4742, 0.8285], ["O", 0.5403, 0.2117, 0.9622], ["O", 0.0204, 0.021, 0.5744], ["Sm", 0.8994, 0.0816, 0.6367], ["O", 0.0218, 0.3848, 0.7797], ["O", 0.6192, 0.4734, 0.7235], ["O", 0.7849, 0.4667, 0.954], ["Sm", 0.3532, 0.1763, 0.8147], ["O", 0.7326, 0.3794, 0.8568], ["O", 0.7245, 0.0185, 0.767], ["O", 0.0997, 0.7034, 0.6874], ["Sm", 0.5805, 0.349, 0.5493], ["O", 0.2093, 0.5056, 0.9602], ["O", 0.04, 0.7097, 0.9538], ["Sm", 0.1313, 0.5149, 0.8319], ["O", 0.0115, 0.672, 0.5395], ["O", 0.2725, 0.9147, 0.8465], ["O", 0.0706, 0.9118, 0.6385], ["O", 0.7569, 0.7799, 0.4982], ["Sm", 0.7332, 0.2641, 0.9268], ["O", 0.72, 0.0397, 0.9555], ["B", 0.4923, 0.1573, 0.6705], ["O", 0.6204, 0.6206, 0.4593], ["O", 0.2755, 0.2364, 0.7408], ["Sm", 0.581, 0.898, 0.664], ["O", 0.1467, 0.6116, 0.7683], ["Sm", 0.9555, 0.1812, 0.5257], ["Sm", 0.4252, 0.8446, 0.8048], ["B", 0.8155, 0.9336, 0.7838], ["O", 0.0514, 0.9591, 0.8957], ["O", 0.3178, 0.3824, 0.8282], ["O", 0.1351, 0.1262, 0.8114], ["Sm", 0.4822, 0.4646, 0.7948], ["O", 0.5021, 0.8022, 0.9516], ["O", 0.849, 0.2604, 0.7676], ["Sm", 0.1958, 0.8173, 0.9067], ["O", 0.2667, 0.6065, 0.8807], ["O", 0.4714, 0.5251, 0.8902], ["O", 0.9161, 0.2733, 0.5941], ["O", 0.168, 0.3807, 0.6965], ["Sm", 0.1095, 0.3331, 0.6224], ["O", 0.6182, 0.1292, 0.4629], ["B", 0.8189, 0.3199, 0.6198], ["Sm", 0.29, 0.6828, 0.7243], ["Sm", 0.0921, 0.6766, 0.6132], ["O", 0.2725, 0.2937, 0.4895], ["O", 0.4087, 0.083, 0.65], ["O", 0.048, 0.7378, 0.8492], ["Sm", 0.7829, 0.5954, 0.6356], ["O", 0.9519, 0.9849, 0.4907], ["O", 0.0079, 0.4766, 0.5008], ["B", 0.8978, 0.3686, 0.7825], ["O", 0.611, 0.6823, 0.6686], ["B", 0.9454, 0.682, 0.8676], ["O", 0.6005, 0.1541, 0.5731], ["O", 0.588, 0.1668, 0.8809], ["B", 0.2719, 0.3527, 0.7219], ["O", 0.4992, 0.5034, 0.5879], ["O", 0.8731, 0.8749, 0.9803], ["O", 0.4408, 0.9981, 0.4978], ["Sm", 0.8859, 0.8501, 0.5445], ["O", 0.3774, 0.3701, 0.9888], ["O", 0.1303, 0.1294, 0.9804], ["Sm", 0.9329, 0.8309, 0.6968], ["O", 0.5758, 0.098, 0.6977], ["O", 0.3171, 0.738, 0.494], ["B", 0.3364, 0.7301, 0.6332], ["B", 0.0579, 0.5579, 0.5324], ["O", 0.2301, 0.0054, 0.6], ["O", 0.3677, 0.2593, 0.5584], ["Sm", 0.6744, 0.6676, 0.7461], ["Sm", 0.6328, 0.6929, 0.8958], ["O", 0.8276, 0.4699, 0.793], ["Sm", 0.5057, 0.0195, 0.9222], ["O", 0.1078, 0.137, 0.4623], ["O", 0.0452, 0.9868, 0.7321], ["O", 0.4426, 0.726, 0.8656], ["Sm", 0.3227, 0.3758, 0.9072], ["O", 0.3072, 0.1768, 0.8875], ["O", 0.83, 0.8221, 0.7651], ["O", 0.5037, 0.2821, 0.6657], ["O", 0.5768, 0.87, 0.743], ["O", 0.88, 0.9785, 0.8182], ["Sm", 0.6662, 0.2757, 0.7211], ["Sm", 0.0215, 0.5307, 0.7168], ["Sm", 0.0065, 0.4854, 0.9399], ["O", 0.6644, 0.5747, 0.825], ["O", 0.632, 0.6301, 0.9812], ["O", 0.7769, 0.278, 0.4984], ["O", 0.8599, 0.1566, 0.8825], ["O", 0.3646, 0.8223, 0.6628], ["Sm", 0.1, 0.915, 0.804], ["B", 0.1111, 0.9798, 0.6016], ["O", 0.5602, 0.2764, 0.7862], ["Sm", 0.489, 0.4917, 0.663], ["O", 0.8114, 0.2704, 0.6617]]}, "definitions": "The barrier for holes is the channel's valence edge less the insulator's, and that for electrons is the insulator's conduction edge less the channel's. By our own rule, the glass's valence edge passes over one filled level for every 20 anions, which in oxides usually puts it 0.2 to 0.7 eV under the highest, and with nitrogen can put it further. Its conduction edge passes over up to as many empty levels that are spread over fewer than ten atoms.", "run_times": ["r²SCAN and HSE06 on the channel's crystal in our DFT code (8 atoms): 26 s on 16 vCPUs (Intel Xeon).", "melt, quench and vibrations of the glass with PET-MAD, 6 runs (100 atoms): 1,105 to 3,260 s each on 4 vCPUs (AMD EPYC, Intel Xeon).", "r²SCAN relaxation of the glass in our DFT code, 6 runs (100 atoms): 294 to 645 s each on 16 vCPUs (AMD EPYC, Intel Xeon).", "levels of the glass in our DFT code, once with HSE06 and twice with dielectric-dependent PBE0, 6 runs (100 atoms): 169 to 279 s each on 16 vCPUs (AMD EPYC, Intel Xeon).", "melt and quench of the insulator on the channel with PET-MAD, 10 runs (219 atoms): 625 to 1,197 s each on 16 vCPUs (AMD EPYC, Intel Xeon).", "r²SCAN relaxation of the stack in our DFT code, 10 runs (219 atoms): 126 to 310 s each on 16 vCPUs (AMD EPYC, Intel Xeon)."]}